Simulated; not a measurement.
{"formula": "BaV2O6", "space_group": "C222", "property": "Seebeck coefficient against doping and temperature", "of": {"carriers": "holes"}, "method": {"name": "Boltzmann equation at a constant relaxation time, on HSE06's bands with spin–orbit coupling, as our own script fitted them to its levels and r²SCAN's", "program": "The DFT code and BoltzTraP2 26.3.1"}, "notes": ["BoltzTraP2 interpolated the bands from 107 k-points that symmetry leaves distinct, and misses further points near the edges by about 1 meV.", "Each mass is that of one parabolic band with as many holes and the same conductivity or Seebeck coefficient.", "The values without an axis are for grains of all orientations side by side.", "While one sign of carrier conducts, the coefficient depends on how the relaxation time changes with energy, and not on its length. The second set of values has scattering in proportion to the density of states, which in doped crystals missed measurements by more, nearly always falling short, and sometimes had the wrong sign.", "The highest power factor is sought among the dopings of 10¹⁷ to 10²¹ per cm³ that give the coefficient the carriers' own sign, and leave the Fermi level within 0.5 eV of the gap.", "Doping only moves the Fermi level in the static crystal's bands, which is crude at 10²¹ per cm³. Phonon drag and polarons are left out, and whether the crystal can be so doped or so heated isn't calculated.", "The remaining notes are on the crystal's structure and ground state.", "In our tests on thirteen oxides of pentavalent V, the gap in r²SCAN was from 13% narrower than the measured one to 30% wider, and more often wider."], "caution": "Some of these results are doubtful; see the notes after them.", "structure": {"cell": {"a": 8.479, "b": 12.667, "c": 7.929}, "sites": [["Ba", "2a", 0, 0, 0], ["Ba", "4h", 0, 0.1638, 0.5], ["V", "4k", 0.25, 0.25, 0.9346], ["V", "8l", 0.176, 0.4265, 0.2599], ["O", "4j", 0, 0.5, 0.2464], ["O", "8l", 0.094, 0.2257, 0.8178], ["O", "8l", 0.1671, 0.001, 0.7005], ["O", "8l", 0.1686, 0.3402, 0.4124], ["O", "8l", 0.2244, 0.3668, 0.0615]], "relaxed_in": "r²SCAN", "starting_structure": "a calculated one from the Materials Project"}, "values": {"net_doping_per_cm3": [1e+18, 1e+19, 1e+20, 1e+21], "seebeck_coefficient_microvolt_per_K": {"300 K": [662, 463, 266, 80], "600 K": [729, 531, 333, 139], "900 K": [777, 578, 380, 185]}, "seebeck_coefficient_with_scattering_by_density_of_states_microvolt_per_K": {"300 K": [623, 425, 230, 40], "600 K": [690, 491, 293, 94], "900 K": [735, 537, 338, 140]}, "seebeck_coefficient_by_axis_microvolt_per_K": {"a": {"300 K": [665, 467, 269, 83], "600 K": [729, 530, 332, 137], "900 K": [771, 572, 374, 177]}, "b": {"300 K": [660, 463, 273, 163], "600 K": [819, 621, 426, 245], "900 K": [877, 679, 481, 287]}, "c": {"300 K": [657, 459, 261, 69], "600 K": [719, 520, 322, 126], "900 K": [765, 566, 368, 172]}}, "conductivity_over_relaxation_time_1e18_per_ohm_m_s": {"300 K": [0.0083, 0.083, 0.82, 6.5], "600 K": [0.0052, 0.052, 0.51, 4.1], "900 K": [0.0031, 0.031, 0.31, 2.6]}, "conductivity_over_relaxation_time_by_axis_1e18_per_ohm_m_s": {"a": {"300 K": [0.014, 0.14, 1.3, 11], "600 K": [0.0086, 0.086, 0.84, 6.8], "900 K": [0.0051, 0.051, 0.5, 4.2]}, "b": {"300 K": [0.00081, 0.0081, 0.077, 0.67], "600 K": [0.00076, 0.0076, 0.075, 0.76], "900 K": [0.00072, 0.0072, 0.072, 0.71]}, "c": {"300 K": [0.011, 0.11, 1.0, 7.9], "600 K": [0.0063, 0.063, 0.61, 4.7], "900 K": [0.0036, 0.036, 0.35, 2.9]}}, "fermi_level_below_the_valence_band_top_eV": {"300 K": [-0.14, -0.08, -0.02, 0.07], "600 K": [-0.34, -0.22, -0.1, 0.03], "900 K": [-0.58, -0.4, -0.22, -0.03]}, "conductivity_mass_in_electron_masses": {"300 K": [3.4, 3.4, 3.4, 4.3], "600 K": [5.4, 5.4, 5.5, 6.9], "900 K": [9.0, 9.0, 9.2, 11]}, "seebeck_mass_in_electron_masses": {"300 K": [3.7, 3.7, 3.6, 2.8], "600 K": [3.1, 3.1, 3.1, 2.8], "900 K": [3.0, 3.0, 3.0, 2.8]}, "highest_power_factor_over_relaxation_time_1e10_W_per_m_K2_s": {"300 K": 7.1, "600 K": 8.9, "900 K": 9.0}, "doping_at_that_power_factor_per_cm3": {"300 K": 3e+20, "600 K": 5e+20, "900 K": 9e+20}, "seebeck_coefficient_at_that_power_factor_microvolt_per_K": {"300 K": 176, "600 K": 193, "900 K": 194}, "gap_of_these_bands_eV": 4.34}, "ground_state": {"method": "r²SCAN", "program": "dft", "energy_above_hull_meV_per_atom": 0, "magnetic_order": "none"}, "notes_on_the_results": {"notes": ["The bands are r²SCAN's, corrected by a fit to HSE06's own levels at 38 k-points. Near the edges the fit misses a point that is left out of it by about 4 meV, on average.", "The bands have a gap of 4.34 eV, against a gap of 3.14 eV in r²SCAN with spin–orbit coupling.", "Within 0.3 eV of their top, the valence bands have maxima at the zone-boundary point k = (0, 1, 0) (one valley), at Γ (one valley, 0.12 eV lower), at the zone-boundary point k = (0, 1, 0.5) (one valley, 0.17 eV lower), at a point near k = (0, 0.33, 0) (2 valleys, with one spin, 0.19 eV lower) and further off at other points. Here k is in the reciprocal axes of the conventional cell. Valleys with a barrier of under 15 meV between them count as one. Where the coupling parts the spins, a valley that is named for a point may lie beside it.", "The remaining notes are on the crystal's structure and ground state.", "Only estimates put some other structures of this formula higher, so one may still be lower. They rest partly on a stored DFT result in the DFT code's r²SCAN+rVV10, shifted by a fit to the scale of the DFT code's r²SCAN, and partly on a structure that a learned potential relaxed, and DFT didn't."], "on_the_method": {"known_error": "In our only tests with gaps over 1 eV in r²SCAN, on three oxides and TiCoSb, whose gaps reach 2.2 eV, it fell short of all 14 measured coefficients, typically by a third."}}, "run_times": {"this_property": ["r²SCAN+SOC single point with band energies, 5 runs (27 atoms, 3×3×3 k-mesh): from 28 s (bands at 11 k-points) to 91 s (bands at 54 k-points) on 16 vCPUs (AMD EPYC), summing to 4.7 min.", "Gaussian-process model of a hybrid's correction to the bands, 3 runs: 2 s each on 4 vCPUs, summing to 6 s.", "HSE06+SOC single point with band energies, 5 runs (27 atoms, 3×3×3 k-mesh, bands at 6 k-points, light settings): 9.1 to 12 min each on 16 vCPUs (AMD EPYC), summing to 55 min.", "BoltzTraP2, band interpolation and Boltzmann transport (27 atoms, 50 bands, 107 irreducible k-points): 7 s on 4 vCPUs (Intel Xeon).", "BoltzTraP2, band interpolation and search for valleys (27 atoms, 50 bands, 107 irreducible k-points): 2 s on 4 vCPUs (Intel Xeon).", "Together these used 16 vCPU-hours."]}}